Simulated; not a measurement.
{"formula": "NbO2", "space_group": "P2_1/c", "property": "orbital make-up of the electronic states", "method": {"name": "r²SCAN, with Löwdin's projections of the states", "program": "our DFT code", "known_error": "In our tests on 61 crystals, our DFT code and VASP agreed within 0.05 eV on a centre and 1 point on a share nine times in ten, but another choice of orbitals often changes a share by 10 to 60% of itself, and typically moves a centre by 0.1 eV, or by 0.3 for an early metal's d and 0.7 for a metal's p."}, "notes": ["Our DFT code projects the states on free atoms' orbitals, made orthogonal by Löwdin's method, and our own script averages over energy, so counts and shares are approximate.", "A shell's centre is the mean energy of the middle 80% of its filled states, over all its element's atoms, and its marks are the means around their 10% and 90% points. Its count includes its share of the bonds, so a formally empty shell has one too.", "What a shell has below the lowest energy that is counted, as in the 2s bands of N, O and F, is left out, so its count can be short.", "Energies are from the Fermi level, and states are counted down to −12 eV. A shell may have gaps between its marks, so its centre is a mean and needn't be a level. Weight in a distant band can pull a mark far out, and the centre too.", "Densities of states are of both spins, and are converged to about 5%, except beside narrow peaks and in dips. Those at the Fermi level are averaged over about 0.1 eV, so beside a steep edge they take in its tail.", "The rest of the states lies in shells that aren't named, such as most elements' outer s, or in no orbital, as between the atoms. Most metals' empty p shells aren't projected on, so their neighbours' counts and shares take in part of that weight."], "caution": "The crystal's structure or ground state is in some doubt; see the notes after the results.", "values": {"filled_shells": {"Nb 4d": {"electrons_per_atom": 2.8, "centre_eV": -4.79, "lower_mark_eV": -7.6, "upper_mark_eV": -0.3}, "O 2p": {"electrons_per_atom": 4.9, "centre_eV": -5.29, "lower_mark_eV": -7.4, "upper_mark_eV": -3.6}}, "states_at_the_fermi_level_per_eV_per_atom": null, "mean_states_per_eV_per_atom_in_ranges_from_the_fermi_level": {"−1.5 to 0 eV": 0.22, "−0.3 to 0 eV": 0.36, "0 to 0.3 eV": 0.069, "0 to 1.5 eV": 0.31}, "shares_at_the_fermi_level_percent": {"Nb 4d": 80, "O 2p": 16, "the rest": 4}, "states_at_the_fermi_level_per_eV_per_atom_of_its_element": null}, "structure": {"cell": {"a": 5.093, "b": 4.862, "c": 5.685, "beta": 92.81}, "sites": [["Nb", "4e", 0.2299, 0.02, 0.1279], ["O", "4e", 0.1051, 0.7404, 0.8667], ["O", "4e", 0.4082, 0.2091, 0.8743]], "relaxed_in": "r²SCAN", "starting_structure": "a calculated one from the Open Quantum Materials Database"}, "ground_state": {"method": "r²SCAN", "program": "our DFT code", "energy_above_hull_meV_per_atom": 43, "magnetic_order": "none"}, "notes_on_the_results": {"notes": ["No value is given for the states at the Fermi level, since the states vary too steeply with energy there for an average to describe them.", "Within 1.5 eV of the Fermi level the density of states, per eV and atom and averaged over about 0.1 eV, is highest (0.73) at +0.70 eV. It stays above half of that from +0.53 to +0.93 eV. Unaveraged, it is under 0.002, as in a gap or a very light band, from about −2.96 to −1.26 eV.", "The remaining notes are on the crystal's structure and ground state.", "The crystal's relaxation began in space group Pbcn with 12 atoms in the primitive cell, and didn't keep that symmetry.", "The crystal lies 43 meV per atom above another structure of this formula, one from the Materials Project in space group I4_1/a.", "The ground state's bands, in r²SCAN, touch or overlap only slightly, and that functional can close a real gap."]}, "run_times": {"this_property": ["Our DFT code, r²SCAN single point with density of states (12 atoms, 294 k-points, 2,184-point k-mesh for the density of states): 5.0 min on 4 vCPUs (Intel Xeon)."]}}